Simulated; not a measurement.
{"material": "amorphous SiO₂/largely crystalline HfO₂ with an oxide layer of 75% Sr and 25% Ga", "family": "dipole layers between amorphous silica and largely crystalline hafnia", "design": {"dopant": "Sr", "codopant": "Ga", "share": 25}, "added_cations_1e14_per_cm2": {"Ga": 1.81, "Sr": 5.44}, "method": "Learned potentials made this structure. NEP89 quenched the two films, and PET-MAD relaxed them, and then, with every mass set to 25 u, melted the middle of the stack at 5000 K, held it at 3200 K for 4.5 ps, cooled it to 1400 K in 9 ps and then to 100 K, and relaxed it. r²SCAN at 500 eV (PAW, Γ point, dipole correction) then relaxed it for up to 12 steps, towards 0.12 eV/Å. Atoms tagged 0 stayed where the potentials put them, and those tagged 2 moved as one body. The undoped stacks' and crystalline oxides' values were calculated beforehand in the DFT code, with the same PAW files. A threshold shift is the vacuum step of a blank, which is the same stack with a layer of HfO₂, less this stack's.", "check_against_measurements": "This method missed its check: for six elements, differences between mean shifts were 0.32 V off, where 0.25 was allowed and predicting no change gives 0.44. That supports a large change's direction, and not its size. The other quantities are unchecked. No measured shift was compared for Ga. Measured with Sr alone, in other stacks: the most negative of five caps of unknown dose (Kirsch et al., Applied Physics Letters, 2008), whose shifts were 0.25 to 0.6 V in size (Sivasubramani et al., VLSI Symposium 2007).", "limits": "There is no silicon channel, gate metal or fixed charge, and the layer was put at the interface by hand. The potentials have no explicit long-range electrostatics. PET-MAD's energies favour large dipoles more than r²SCAN's do, so it probably exaggerates differences between layers. The slab's free faces can set its gap. The melt's height is fixed by an assumed volume for each oxide, which the added thickness mostly repeats.", "note": "This is one small glass. Its step scatters from glass to glass by 0.6 to 1.2 V, depending on the layer, so only the mean of many is a prediction. A state's shares are as the DFT code divides it among the atoms, and another division would give other shares.", "zero_of_the_shifts": "The blank only adds HfO₂ to HfO₂, which should shift nothing, yet its vacuum step lies 0.26 ± 0.05 V from that of the stack with no layer, for an unknown cause. So the zero of these shifts is unsure by about that much, and those from the blank were mostly more negative than the measured ones.", "threshold_shift_of_all_cells_V": {"mean": -0.777, "standard_error": 0.074, "cells": 128, "mean_from_the_stack_with_no_layer": -0.512}, "r2SCAN": {"vacuum_step_hafnia_less_silica_eV": -0.828, "slab_gap_eV": 4.328, "highest_filled_state_shares": {"O": 0.95, "Si": 0.02, "Hf": 0.0, "Sr": 0.02, "Ga": 0.0}, "lowest_empty_state_shares": {"O": 0.5, "Si": 0.05, "Hf": 0.39, "Sr": 0.03, "Ga": 0.02}, "threshold_shift_V": 0.061, "largest_force_left_eV_per_angstrom": 0.56, "dopants": {"Ga": {"effective_coordination_number": 4.11, "oxygen_bond_angstrom": 1.891, "share_of_its_oxygens_on_Si": 0.12, "share_of_its_oxygens_on_Hf": 0.88}, "Sr": {"effective_coordination_number": 5.34, "oxygen_bond_angstrom": 2.54, "share_of_its_oxygens_on_Si": 0.63, "share_of_its_oxygens_on_Hf": 0.52}}, "Si_O_Si_bridges": 42, "oxygens_on_one_Si": 12, "O_O_bonds": 0}, "structure_from_the_learned_potentials": {"cell_angstrom": [10.5, 10.5, 29.0], "elements": "O Si Si O O Si Si O O Si O O O O O O Si Si O O O O O Si O O O O O Si O O Si Si Si O O O O O Si O Si O O Si O Si O O O O O O Si Si Si O Si O Si O O O O O Si Si Si O O O O O Hf O O O O O Hf O Hf O Hf O O O O Hf O O O O O Hf O Hf Hf O Hf O O Hf Hf O O O O Hf O O Hf O O Hf Hf O Hf Hf O Hf Hf O O O Hf O O O O Hf O Hf O O Hf Hf O O O O O O Sr Sr O O O Sr O O Sr O O Sr Ga Ga O O Sr", "tags": "10001001011011011111001100001111101001110010110010011001110010110010011122221221212122121122222112222121121211221221121211111121211221122211111111111111111111111", "positions_angstrom": [[0.941, 1.328, 10.505], [0.858, 0.258, 6.667], [0.683, 7.931, 6.319], [0.767, 7.976, 7.95], [4.866, 2.782, 12.107], [5.648, 7.048, 6.574], [1.409, 3.101, 6.732], [4.219, 6.682, 10.473], [6.904, 7.275, 5.522], [0.602, 1.092, 12.102], [0.367, 7.82, 13.782], [8.52, 2.298, 8.195], [1.852, 1.072, 13.066], [5.135, 0.245, 11.542], [2.857, 6.079, 8.039], [10.223, 10.137, 12.198], [0.851, 5.167, 11.306], [4.891, 1.789, 10.884], [8.937, 7.719, 11.416], [2.308, 8.493, 9.697], [10.346, 3.455, 6.474], [1.143, 9.414, 5.785], [1.868, 3.674, 15.733], [9.232, 9.317, 11.208], [4.306, 6.373, 5.918], [8.108, 4.556, 6.973], [7.948, 8.412, 7.606], [8.141, 2.042, 5.722], [7.77, 10.009, 11.35], [7.503, 2.534, 9.558], [6.942, 5.994, 15.447], [1.53, 6.201, 10.298], [5.396, 6.744, 11.686], [8.178, 8.204, 5.986], [6.202, 9.632, 11.073], [1.36, 10.481, 8.19], [1.685, 6.778, 5.792], [3.466, 1.978, 10.039], [6.171, 9.247, 9.537], [5.883, 3.154, 17.892], [8.206, 0.493, 6.275], [6.148, 6.028, 7.722], [8.451, 2.549, 12.69], [6.993, 0.261, 7.37], [4.382, 4.967, 16.089], [1.202, 6.535, 14.15], [1.627, 2.932, 8.319], [8.802, 3.104, 6.798], [10.008, 9.393, 9.795], [5.395, 8.51, 7.303], [6.852, 3.969, 9.224], [8.216, 2.543, 11.01], [5.775, 8.336, 11.958], [9.749, 0.4, 6.789], [2.838, 5.842, 6.445], [1.926, 2.471, 9.866], [8.46, 6.298, 10.735], [6.921, 6.109, 11.298], [6.639, 9.308, 8.039], [1.596, 1.596, 6.099], [1.588, 2.321, 16.587], [2.412, 4.269, 6.16], [4.948, 6.138, 13.109], [6.123, 1.676, 9.76], [9.667, 7.594, 5.796], [8.064, 9.692, 5.28], [2.802, 6.894, 9.557], [0.899, 9.18, 9.04], [7.376, 5.182, 8.29], [8.407, 6.123, 9.141], [10.068, 2.19, 12.698], [1.559, 3.733, 10.917], [4.605, 6.475, 21.908], [4.275, 8.224, 23.719], [3.126, 9.975, 23.293], [7.084, 4.725, 23.673], [5.912, 8.422, 20.119], [9.528, 8.228, 23.716], [7.126, 9.978, 21.713], [8.255, 4.809, 19.452], [0.463, 1.225, 22.187], [0.451, 5.748, 15.373], [5.719, 4.724, 22.195], [2.706, 6.622, 14.817], [3.129, 2.975, 23.291], [1.832, 4.73, 23.669], [8.24, 3.949, 13.458], [7.132, 6.469, 21.711], [8.581, 2.645, 17.746], [7.404, 9.92, 19.539], [4.602, 2.975, 21.9], [4.601, 9.978, 21.908], [9.854, 6.479, 21.903], [1.83, 1.225, 23.659], [9.527, 4.73, 23.72], [4.8, 8.226, 18.409], [3.24, 8.247, 19.852], [8.382, 6.475, 23.296], [5.718, 1.227, 22.198], [9.525, 1.221, 23.715], [8.381, 2.976, 23.301], [6.296, 6.572, 18.267], [1.877, 2.979, 21.707], [2.018, 2.989, 19.678], [5.015, 4.94, 18.226], [7.133, 2.976, 21.715], [0.858, 2.895, 18.0], [9.853, 2.979, 21.911], [0.738, 1.267, 20.032], [9.954, 1.187, 18.339], [9.847, 9.975, 21.898], [7.086, 8.225, 23.665], [10.09, 8.285, 18.423], [1.877, 9.972, 21.706], [1.882, 6.475, 21.707], [7.355, 2.934, 19.438], [7.232, 7.836, 16.444], [4.272, 1.23, 23.719], [2.353, 5.546, 16.472], [3.129, 6.474, 23.294], [3.091, 4.419, 18.701], [4.783, 1.225, 17.781], [2.112, 6.497, 19.602], [3.052, 1.78, 16.918], [0.924, 4.773, 20.11], [6.483, 9.304, 17.801], [0.468, 4.729, 22.192], [3.308, 1.444, 19.603], [1.834, 8.227, 23.663], [5.179, 7.938, 15.962], [8.939, 9.963, 17.996], [8.381, 9.974, 23.295], [7.083, 1.229, 23.674], [2.359, 10.109, 19.585], [8.5, 8.05, 19.707], [4.274, 4.721, 23.714], [0.467, 8.229, 22.188], [5.715, 8.226, 22.195], [9.016, 7.187, 17.143], [6.042, 1.088, 19.598], [5.722, 4.604, 20.081], [8.547, 1.227, 19.85], [0.395, 1.289, 16.225], [0.708, 7.991, 20.085], [10.102, 9.996, 14.696], [6.022, 10.243, 14.214], [0.927, 9.894, 18.218], [7.67, 1.436, 13.585], [3.836, 9.942, 18.083], [9.724, 4.85, 17.549], [5.687, 1.099, 16.083], [1.312, 5.444, 12.852], [8.721, 6.262, 13.876], [7.92, 8.792, 14.897], [9.697, 5.32, 11.258], [2.892, 3.239, 13.361], [5.104, 6.342, 14.985], [7.478, 6.456, 19.808], [3.603, 6.607, 17.975], [1.048, 6.564, 17.883], [6.956, 3.06, 15.456]]}, "structure_after_r2SCAN": {"cell_angstrom": [10.5, 10.5, 29.0], "elements": "O Si Si O O Si Si O O Si O O O O O O Si Si O O O O O Si O O O O O Si O O Si Si Si O O O O O Si O Si O O Si O Si O O O O O O Si Si Si O Si O Si O O O O O Si Si Si O O O O O Hf O O O O O Hf O Hf O Hf O O O O Hf O O O O O Hf O Hf Hf O Hf O O Hf Hf O O O O Hf O O Hf O O Hf Hf O Hf Hf O Hf Hf O O O Hf O O O O Hf O Hf O O Hf Hf O O O O O O Sr Sr O O O Sr O O Sr O O Sr Ga Ga O O Sr", "tags": "10001001011011011111001100001111101001110010110010011001110010110010011122221221212122121122222112222121121211221221121211111121211221122211111111111111111111111", "positions_angstrom": [[1.015, 1.23, 10.452], [0.858, 0.258, 6.667], [0.683, 7.931, 6.319], [0.767, 7.976, 7.95], [5.007, 2.692, 12.28], [5.648, 7.048, 6.574], [1.409, 3.101, 6.732], [4.181, 6.674, 10.291], [6.904, 7.275, 5.522], [0.73, 0.965, 12.071], [0.02, 7.708, 13.702], [8.52, 2.298, 8.195], [2.07, 0.983, 12.887], [5.136, 0.2, 11.549], [2.857, 6.079, 8.039], [10.309, 10.04, 12.14], [0.76, 5.135, 11.16], [4.949, 1.778, 10.982], [8.991, 7.658, 11.315], [2.26, 8.488, 9.743], [10.346, 3.455, 6.474], [1.143, 9.414, 5.785], [1.49, 3.287, 15.23], [9.286, 9.255, 11.158], [4.306, 6.373, 5.918], [8.108, 4.556, 6.973], [7.948, 8.412, 7.606], [8.141, 2.042, 5.722], [7.812, 9.89, 11.392], [7.529, 2.534, 9.549], [6.496, 5.747, 15.1], [1.425, 6.161, 10.137], [5.316, 6.702, 11.506], [8.178, 8.204, 5.986], [6.236, 9.599, 11.104], [1.36, 10.481, 8.19], [1.685, 6.778, 5.792], [3.516, 2.089, 10.161], [6.215, 9.284, 9.546], [5.544, 2.788, 17.366], [8.206, 0.493, 6.275], [6.148, 6.028, 7.722], [8.597, 2.444, 12.58], [6.993, 0.261, 7.37], [3.977, 4.56, 15.53], [0.932, 6.46, 13.981], [1.627, 2.932, 8.319], [8.802, 3.104, 6.798], [9.972, 9.41, 9.717], [5.395, 8.51, 7.303], [6.852, 3.969, 9.224], [8.37, 2.47, 10.911], [5.648, 8.278, 11.862], [9.749, 0.4, 6.789], [2.838, 5.842, 6.445], [1.939, 2.437, 9.857], [8.44, 6.278, 10.661], [6.88, 6.123, 11.205], [6.639, 9.308, 8.039], [1.596, 1.596, 6.099], [1.159, 1.949, 16.066], [2.412, 4.269, 6.16], [4.681, 6.008, 12.798], [6.147, 1.698, 9.834], [9.667, 7.594, 5.796], [8.064, 9.692, 5.28], [2.73, 6.89, 9.502], [0.899, 9.18, 9.04], [7.376, 5.182, 8.29], [8.403, 6.155, 9.071], [10.214, 2.1, 12.638], [1.48, 3.7, 10.842], [4.226, 6.149, 21.381], [3.896, 7.899, 23.192], [2.747, 9.649, 22.766], [6.704, 4.399, 23.145], [5.546, 8.084, 19.611], [9.149, 7.902, 23.189], [6.747, 9.653, 21.186], [7.829, 4.46, 18.902], [0.083, 0.899, 21.659], [0.174, 5.431, 15.007], [5.34, 4.398, 21.667], [2.405, 6.49, 14.705], [2.75, 2.649, 22.763], [1.452, 4.405, 23.142], [8.221, 3.83, 13.3], [6.753, 6.143, 21.184], [8.207, 2.263, 17.294], [7.021, 9.589, 19.02], [4.223, 2.649, 21.373], [4.222, 9.652, 21.381], [9.474, 6.153, 21.376], [1.451, 0.899, 23.132], [9.148, 4.405, 23.192], [4.358, 7.888, 17.958], [2.825, 7.976, 19.381], [8.003, 6.15, 22.769], [5.338, 0.902, 21.67], [9.146, 0.895, 23.187], [8.001, 2.65, 22.774], [5.902, 6.267, 17.777], [1.498, 2.653, 21.179], [1.638, 2.664, 19.107], [4.672, 4.553, 17.711], [6.753, 2.65, 21.188], [0.42, 2.59, 17.462], [9.474, 2.653, 21.384], [0.386, 0.954, 19.483], [9.575, 0.829, 17.816], [9.467, 9.65, 21.371], [6.707, 7.899, 23.138], [9.728, 7.937, 17.795], [1.498, 9.646, 21.179], [1.502, 6.149, 21.179], [6.993, 2.536, 18.915], [6.798, 7.599, 16.075], [3.892, 0.904, 23.192], [1.956, 5.085, 16.146], [2.75, 6.148, 22.767], [2.751, 3.83, 17.868], [4.354, 0.932, 17.29], [1.662, 6.27, 19.145], [2.547, 1.313, 16.494], [0.666, 4.45, 19.584], [6.0, 9.091, 17.327], [0.088, 4.404, 21.665], [2.964, 1.131, 19.138], [1.454, 7.901, 23.136], [4.658, 7.62, 15.713], [8.52, 9.617, 17.368], [8.001, 9.649, 22.768], [6.704, 0.904, 23.147], [1.963, 9.834, 19.061], [8.098, 7.676, 19.031], [3.894, 4.395, 23.186], [0.087, 7.903, 21.661], [5.336, 7.901, 21.667], [8.683, 6.931, 16.38], [5.673, 0.776, 19.113], [5.276, 4.294, 19.565], [8.193, 0.818, 19.354], [-0.073, 0.966, 15.732], [0.263, 7.709, 19.556], [9.023, 10.053, 14.378], [4.704, 9.575, 14.077], [0.524, 9.552, 17.696], [7.803, 1.288, 13.376], [3.438, 9.619, 17.601], [9.192, 4.468, 16.894], [5.102, 0.843, 15.516], [1.256, 5.473, 12.652], [8.467, 6.148, 13.759], [7.099, 8.564, 14.427], [9.614, 5.222, 11.134], [2.804, 3.284, 13.157], [4.68, 6.064, 14.675], [7.074, 6.104, 19.291], [3.212, 6.172, 17.655], [0.598, 6.211, 17.435], [6.249, 2.8, 14.568]]}, "run_times": ["melt and quench of 2 cells with the learned potential PET-MAD, 64 runs (161 atoms): 2,079 to 7,228 s each on 4 vCPUs (AMD EPYC, Intel Xeon).", "r²SCAN relaxation, 128 runs (161 atoms): 100 to 903 s each on 16 vCPUs (AMD EPYC, Intel Xeon).", "HSE06 single point, 4 runs (161 atoms): 386 to 603 s each on 16 vCPUs (AMD EPYC)."]}